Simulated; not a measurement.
{"formula": "C14H4N2O8Pb2", "space_group": "C2/c", "property": "orbital make-up of the electronic states", "method": {"name": "r²SCAN+rVV10, with Löwdin's projections of the states", "program": "our DFT code", "known_error": "In our tests on 61 crystals, our DFT code and VASP agreed within 0.05 eV on a centre and 1 point on a share nine times in ten, but another choice of orbitals often changes a share by 10 to 60% of itself, and typically moves a centre by 0.1 eV, or by 0.3 for an early metal's d and 0.7 for a metal's p."}, "notes": ["Our DFT code projects the states on free atoms' orbitals, made orthogonal by Löwdin's method, and our own script averages over energy, so counts and shares are approximate.", "A shell's centre is the mean energy of the middle 80% of its filled states, over all its element's atoms, and its marks are the means around their 10% and 90% points. Its count includes its share of the bonds, so a formally empty shell has one too.", "Energies are from the valence-band top, and states are counted down to −12 eV, or −17 for Pb 6s. A shell may have gaps between its marks, so its centre is a mean and needn't be a level. Weight in a distant band can pull a mark far out, and the centre too.", "The shares of the highest filled and the lowest empty state are means over any states that are degenerate with them. Those within 0.3 eV can differ, since a flatter band nearby can outweigh that state.", "The rest of the states lies in shells that aren't named, such as most elements' outer s, or in no orbital, as between the atoms.", "These states are calculated without spin–orbit coupling, which would split Pb 6p.", "The remaining notes are on the crystal's structure and ground state.", "The gap in r²SCAN+rVV10 is typically 20 to 30% too narrow, by our tests."], "caution": "Some of these results are doubtful; see the notes after them.", "structure": {"cell": {"a": 19.3, "b": 5.425, "c": 13.92, "beta": 105.36}, "sites": [["Pb", "8f", 0.2076, 0.1028, 0.3662], ["C", "8f", 0.0276, 0.4542, 0.0439], ["C", "8f", 0.042, 0.4236, 0.6355], ["C", "8f", 0.0691, 0.2463, 0.0378], ["C", "8f", 0.0939, 0.4832, 0.2163], ["C", "8f", 0.1173, 0.3801, 0.814], ["C", "8f", 0.1196, 0.1652, 0.1225], ["C", "8f", 0.1683, 0.0487, 0.6191], ["O", "8f", 0.0933, 0.1658, 0.8161], ["O", "8f", 0.1621, 0.485, 0.8849], ["O", "8f", 0.1658, 0.1453, 0.537], ["O", "8f", 0.2108, 0.1163, 0.7013], ["N", "8f", 0.1303, 0.2785, 0.2101], ["H", "8f", 0.0148, 0.2564, 0.6469], ["H", "8f", 0.0654, 0.1488, 0.9688]], "relaxed_in": "r²SCAN+rVV10", "starting_structure": "a measured one from the Crystallography Open Database"}, "values": {"filled_shells": {"Pb 6s": {"electrons_per_atom": 1.9, "centre_eV": -4.99, "lower_mark_eV": -8.3, "upper_mark_eV": -0.3}, "Pb 6p": {"electrons_per_atom": 0.9, "centre_eV": -3.2, "lower_mark_eV": -7.3, "upper_mark_eV": -0.7}, "C 2p": {"electrons_per_atom": 2.4, "centre_eV": -5.32, "lower_mark_eV": -9.9, "upper_mark_eV": -1.4}, "O 2p": {"electrons_per_atom": 4.7, "centre_eV": -3.04, "lower_mark_eV": -7.0, "upper_mark_eV": -0.6}, "N 2p": {"electrons_per_atom": 3.5, "centre_eV": -4.52, "lower_mark_eV": -9.4, "upper_mark_eV": -1.3}, "H 1s": {"electrons_per_atom": 0.7, "centre_eV": -6.0, "lower_mark_eV": -10.0, "upper_mark_eV": -3.4}}, "shares_within_0.3_eV_of_the_valence_band_top_percent": {"O 2p": 65, "Pb 6s": 16, "C 2p": 9, "Pb 6p": 4, "N 2p": 2, "the rest": 4}, "shares_within_0.3_eV_of_the_conduction_band_bottom_percent": {"C 2p": 60, "N 2p": 28, "O 2p": 8, "Pb 6p": 1, "the rest": 3}, "shares_of_the_highest_filled_state_percent": {"O 2p": 68, "Pb 6s": 15, "C 2p": 8, "Pb 6p": 5, "N 2p": 1, "the rest": 3}, "shares_of_the_lowest_empty_state_percent": {"C 2p": 59, "N 2p": 27, "O 2p": 9, "Pb 6p": 2, "the rest": 3}}, "ground_state": {"method": "r²SCAN+rVV10", "program": "our DFT code", "energy_above_hull_meV_per_atom": 177, "magnetic_order": "none"}, "notes_on_the_results": {"notes": ["What a shell has below the lowest energy that is counted, as in the 2s bands of N, O and F, is left out, so its count can be short. That limit may run through a band here, so the marks and centres of H 1s may depend on it."]}, "run_times": {"this_property": ["Our DFT code, r²SCAN+rVV10 single point with density of states (60 atoms, 75 k-points, 605-point k-mesh for the density of states): 3.7 min on 16 vCPUs (AMD EPYC)."]}}